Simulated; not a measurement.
{"formula": "AlVO4", "space_group": "Pnc2", "property": "refractive index and optical absorption", "method": {"name": "r²SCAN by independent particles, moved to HSE06's gap, without excitons, local fields, phonons or spin–orbit coupling", "program": "dft", "known_error": "In our tests on 54 crystals with direct gaps over 1.2 eV, it missed the refractive index measured below the gap by 3% on average, while Abbe numbers were about a quarter too high, and absorption near the edge was often only half the measured."}, "notes": ["The onsets share the error of HSE06's gap. In our tests on 25 oxides of early transition metals to which it gave 2 to 4 eV, HSE06 missed the measured gap, mostly an edge of absorption, by 0.4 eV on average, and was usually too wide.", "The remaining notes are on the crystal's structure and ground state.", "In our tests on thirteen oxides of pentavalent V, the gap in r²SCAN was from 13% narrower than the measured one to 30% wider, and more often wider."], "caution": "The crystal's structure or ground state is in some doubt; see the notes after the results.", "structure": {"cell": {"a": 4.669, "b": 4.343, "c": 5.448}, "sites": [["Al", "2a", 0, 0, 0], ["V", "2b", 0.5, 0, 0.3435], ["O", "4c", 0.178, 0.2236, 0.2689], ["O", "4c", 0.3316, 0.7368, 0.5299]], "relaxed_in": "r²SCAN", "starting_structure": "a guess, made by putting other elements into a known structure and scaling its cell"}, "values": {"refractive_index_at_long_wavelengths": 2.42, "electronic_permittivity": 5.86, "refractive_index_at_589_nm": 2.58, "refractive_index_at_589_nm_by_polarisation": {"along a": 2.67, "along b": 2.72, "along c": 2.33}, "birefringence_at_long_wavelengths": 0.307, "birefringence_at_589_nm": 0.392, "abbe_number": 11, "onset_of_direct_absorption_at_1_per_μm_eV": 3.34, "onset_above_band_gap_eV": 0.08, "onset_of_direct_absorption_at_10_per_μm_eV": 3.43, "direct_absorption_at_589_nm_per_μm": 0, "efficiency_of_an_ideal_solar_cell_0.5_μm_thick_by_direct_absorption_percent": 2.0}, "ground_state": {"method": "r²SCAN", "program": "dft", "energy_above_hull_meV_per_atom": 60, "magnetic_order": "none"}, "notes_on_the_results": {"notes": ["Every transition is moved up by 1.12 eV, which makes the least direct gap 3.31 eV, as in HSE06. The band gap in HSE06 is 3.26 eV, and without phonons nothing is absorbed between the two.", "The transition across r²SCAN's least direct gap, at Γ, is weak: its Kane energy 2|p|²/m is 0.02 eV, as a mean over polarisations (0.00 along a, 0.05 along b and 0.00 along c). No transition at that point up to 3.0 eV higher has a mean Kane energy of 1 eV.", "The polarisations' onsets lie close together: their spread, from where one reaches 1 per μm to where all do, is 0.07 eV.", "Up to 10 eV, the mean ε₂, smoothed by 0.1 eV, has peaks of 7.3 at 4.2 eV, 6.4 at 5.2 eV, 6.0 at 6.1 eV and 5.4 at 7.8 eV.", "The remaining notes are on the crystal's structure and ground state.", "The crystal lies 60 meV per atom above another structure of this formula, one from the Materials Project in space group P-1."]}, "run_times": {"this_property": ["HSE06 single point with band energies (12 atoms, 108 k-points, bands at 6 k-points): 23 s on 16 vCPUs (AMD EPYC).", "r²SCAN single point with independent-particle optics (12 atoms, 150 k-points, 75-point k-mesh for the optics, 79 bands, k·p interpolation between the k-points): 39 s on 4 vCPUs (AMD EPYC).", "r²SCAN single point with independent-particle optics (12 atoms, 150 k-points, 1 k-point for the optics, 27 empty bands): 12 s on 4 vCPUs (AMD EPYC).", "Together these used 9.5 vCPU-minutes."]}}